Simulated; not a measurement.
{"formula": "CuPtAsSe2", "space_group": "Cmc2_1", "property": "electric field gradients and quadrupole couplings", "method": {"name": "r²SCAN", "program": "dft", "known_error": "In our tests on 74 crystals, 83 quadrupole couplings of various elements lay typically 10% from the measured ones, and within 25% four times in five, though small ones can be far off."}, "notes": ["The gradients are for atoms at rest. Vzz is the tensor's principal value of largest size. A coupling is the size of eQVzz/h, for the isotope's tabulated quadrupole moment Q (Stone, IAEA, INDC(NDS)-0833, 2021). A site's number counts its element's sites in the structure's order.", "Spin–orbit coupling is left out, which can move the gradients at and beside Pt. In our tests it moved some heavy elements' by next to nothing, and Bi's in Bi₂Se₃ by over half.", "The remaining notes are on the crystal's structure and ground state.", "r²SCAN puts Cu's and Ag's filled d levels too high, so such a compound's gap is typically 0.6 to 1.1 eV too narrow, and can close."], "caution": "Some of these results are doubtful; see the notes after them.", "values": {"sites": {"Cu": {"Vzz_1e21_V_per_m2": 1.75, "asymmetry": 0.74, "Vzz_axis": "along a", "isotope": "63Cu", "quadrupole_coupling_size_MHz": 9.34, "highest_NQR_line_MHz": 5.07}, "Pt": {"Vzz_1e21_V_per_m2": null}, "As": {"Vzz_1e21_V_per_m2": 15.6, "asymmetry": 0.05, "isotope": "75As", "quadrupole_coupling_size_MHz": 117, "highest_NQR_line_MHz": 58.7}, "Se1": {"Vzz_1e21_V_per_m2": -24.7, "asymmetry": 0.05}, "Se2": {"Vzz_1e21_V_per_m2": -29.7, "asymmetry": 0.7}}}, "structure": {"cell": {"a": 3.889, "b": 16.488, "c": 6.072}, "sites": [["Cu", "4a", 0, 0.0508, 0], ["Pt", "4a", 0, 0.3192, 0.0122], ["As", "4a", 0, 0.2648, 0.3952], ["Se", "4a", 0, 0.0849, 0.623], ["Se", "4a", 0, 0.3831, 0.6349]], "relaxed_in": "r²SCAN", "starting_structure": "a calculated one, made by putting other elements into a structure from the Materials Project or the Crystallography Open Database and relaxing it with the learned potential PET-OMat"}, "ground_state": {"method": "r²SCAN", "program": "dft", "energy_above_hull_meV_per_atom": 0, "magnetic_order": "none"}, "notes_on_the_results": {"notes": ["In 10²¹ V/m², Vzz comes out as −4.63 (asymmetry 0.71) at Pt. That isn't given as a value, since it's what is left of large parts that cancel, on which our codes have disagreed.", "By Löwdin's projections, Cu's d orbitals hold 9.75 electrons, and dxy + dx²−y² − (dxz + dyz)/2 − dz² is +0.01, with z along the axis of Vzz. These counts move charge from anions to cations, so they compare only between sites with like neighbours, and to about 0.03 electron. A positive imbalance makes Vzz more positive, but uneven p orbitals, which aren't counted, often outweigh it.", "At As, Se1 and Se2, a coarser mesh of k-points may change the gradient by up to a quarter, or by 0.04 × 10²¹ V/m² where it is small."]}, "run_times": {"this_property": ["r²SCAN single point with electric field gradients, 2 runs (10 atoms): 30 s (960 k-points) and 52 s (2,112 k-points) on 16 vCPUs (AMD EPYC).", "r²SCAN single point (10 atoms, 450 k-points): 82 s on 4 vCPUs (AMD EPYC).", "Together these used 27 vCPU-minutes."]}}